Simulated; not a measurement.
{"formula": "SrCa3Pu2N6", "space_group": "C2/m", "property": "magnetic ground state among collinear orders", "method": {"name": "r²SCAN", "program": "dft", "known_error": "On compounds of Ce, Yb and the actinides in our tests, it told rightly whether a magnet has a net moment or is an antiferromagnet in 29 of 41, and gave moments to 30 of 43 that have no magnetic order."}, "notes": ["The moments are spins alone, and a site's is that within a sphere whose radius is about 0.4 of its atom's shortest bond.", "A label such as N1 counts that element's sites, in the structure's order.", "A partly filled 5f shell has several states in r²SCAN, and a calculation can end in one that is up to 0.1 eV per atom above the lowest, with another gap and another ranking of the magnetic orders.", "The moments on plutonium are the spins alone, without the orbital moment, which opposes the spin and is usually as large or larger. The real moments on plutonium, and their order, may be quite different, or they may vanish.", "r²SCAN puts the filled 5f levels of plutonium too high and the empty ones too low, so the real gap may be much wider than r²SCAN's. Spin–orbit coupling, which is left out, splits the 5f bands of plutonium, and may change the band gap markedly."], "caution": "Some of these results are doubtful; see the notes after them.", "structure": {"cell": {"a": 14.965, "b": 3.577, "c": 7.118, "beta": 102.98}, "sites": [["Sr", "2a", 0, 0, 0], ["Ca", "2c", 0, 0, 0.5], ["Ca", "4i", 0.3307, 0, 0.1569], ["Pu", "4i", 0.3309, 0, 0.6679], ["N", "4i", 0.1719, 0, 0.1139], ["N", "4i", 0.1841, 0, 0.5873], ["N", "4i", 0.4707, 0, 0.7195]], "relaxed_in": "r²SCAN", "starting_structure": "a calculated one from the Alexandria database"}, "values": {"magnetic_order": "ferromagnetic", "kind_of_order_is_decided_in_this_method": false, "net_moment_μB_per_formula_unit": 6.0, "magnetisation_T": 0.38, "site_moments_μB": {"Pu": 2.9, "N1": -0.1, "N2": -0.22, "N3": -0.2}, "list_of_orders_from_another_structure_or_filling": [{"order": "spins opposed in none of the Pu–Pu pairs at 3.49 Å and all at 6.05 Å", "energy_meV_per_magnetic_atom": -1.8}, {"order": "spins opposed in 1/4 of the Pu–Pu pairs at 3.49 Å and 1/6 at 6.05 Å", "energy_meV_per_magnetic_atom": -1.8}, {"order": "spins opposed in none of the Pu–Pu pairs at 3.49 Å and 1/3 at 6.05 Å", "energy_meV_per_magnetic_atom": -1.3}, {"order": "parallel spins", "energy_meV_per_magnetic_atom": 0}, {"order": "spins opposed in all of the Pu–Pu pairs at 3.49 Å and 2/3 at 6.05 Å", "energy_meV_per_magnetic_atom": 48}]}, "ground_state": {"method": "r²SCAN", "program": "dft", "energy_above_hull_meV_per_atom": 26}, "notes_on_the_results": {"notes": ["By their coarse meshes of k-points, the list's energies can be several meV off.", "The runs in the list of orders had another structure, spin state or filling of the orbitals than the ground state, so their energies don't measure the coupling of its spins.", "The magnetic order is undecided, since an order that lay near or below parallel spins in rougher runs has no final run on this structure. The values are for the lowest that has one.", "This is the lowest state found from 14 collinear starts. The list's distances and energies, per Pu, are from rougher runs with fewer k-points, on the structure to which parallel spins first relaxed. With the two compared states relaxed and with the full k-points, the best other state (spins opposed in 1/4 of the pairs at 3.49 Å and 1/6 at 6.05 Å) lies 10.5 meV per Pu higher. The gap depends on the magnetic order: on the k-points of the final runs in r²SCAN, an order with opposed spins at +10.5 meV per Pu has a gap about 0.3 eV wider than the given order's. The list leaves out further states, from +0.8 up. In the list, the state at 0 is a metal.", "Parallel spins gain 14.0 meV per Pu by a distortion that changes the crystal's symmetry, to which an opposed order led. Much of that gain may come from another filling of the f orbitals, and not from the atoms' moves.", "A distortion to a lower symmetry shifts atoms by up to 0.01 Å, which is averaged out in the structure that is given.", "Another order, which lay 1.8 meV per Pu below parallel spins in the rougher runs, has no final run on this state's structure. So their lead may be smaller.", "A further run with spin–orbit coupling isn't counted, since we couldn't show that it has the same state of the electrons.", "The bands are those of the cell of 48 atoms that gives the energy. It is made of copies or near copies of a smaller one, of 12 atoms, but a fresh run in that ended 2.4 meV per atom higher, with no gap on its own k-mesh. Such a difference can come from another state of the electrons, from a slight distortion that is lost, or from the k-mesh.", "A further start on the same structure and k-points, with the DFT code's light search for a lower state, ended at the same energy. That search tries few states, and is no full test of this one's stability, so there may be a lower one, with other bands."]}}